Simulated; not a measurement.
{"formula": "Zn2(TeO3)Cl2", "space_group": "Pccn", "property": "relaxed structure and formation energy", "method": {"name": "r²SCAN+rVV10", "program": "dft", "known_error": "On layered crystals in our tests, it missed measured formation enthalpies by 0.08 eV per atom and volumes by 1.9% on average. Its competing phases and elements may have used any of our builds. Put on one zero, their energies agreed within 0.13 meV per atom in nine of ten, but about one magnetic run in fifty ended in another state."}, "notes": ["A learned potential took the relaxation's first steps, and DFT finished it. No distortion of lower symmetry was looked for, except any that an order of spins or orbitals brings, so the crystal may be unstable against one.", "The values with spin–orbit coupling rest on a further run, with no atom moved. All the others leave it out.", "The hull is built from a list of measured and predicted phases of these elements, in the same method. Most of those were relaxed by a learned potential and then loosely by DFT, which in a few left the potential's cell as it was.", "A label such as Zn1 counts that element's sites, in the structure's order.", "Our list of phases has no other structure of this formula, so none was compared.", "The gap in r²SCAN+rVV10 is typically 20 to 30% too narrow, by our tests."], "values": {"formation_energy_eV_per_atom": -1.409, "energy_above_hull_meV_per_atom": 0, "cohesive_energy_eV_per_atom": 3.54, "band_gap_eV": 4.03, "gap_is_direct": false, "least_direct_gap_eV": 4.08, "density_g_per_cm3": 4.14, "volume_Å3_per_atom": 18.91, "magnetic_order": "none", "formation_energy_with_spin_orbit_eV_per_atom": -1.403, "band_gap_with_spin_orbit_eV": 3.98, "least_direct_gap_with_spin_orbit_eV": 4.01, "dimensions_of_bonding": 2, "is_polar": false, "nearest_neighbours_Å": {"Te–O": 1.88, "Zn–O": 1.93, "Zn–Cl": 2.22}, "neighbours": {"Zn1": "2 O at 1.93 and 1.98 Å (102° apart) and 2 Cl at 2.22 and 2.28 Å [ZnO₂Cl₂ tetrahedron, angles 96 to 122°]", "Zn2": "4 O at 1.98 to 2.13 Å and 1 Cl at 2.39 Å [ZnO₄Cl square pyramid]", "Te": "3 O (2 at 1.88 and 1 at 1.91 Å) [TeO₃ trigonal pyramid]", "Cl1": "1 Zn at 2.22 Å", "Cl2": "2 Zn at 2.28 and 2.39 Å (98° apart)", "O1, O2 and O3": "1 Te at 1.88 to 1.91 Å and 2 Zn at 1.93 to 2.13 Å"}, "shortest_distances_of_other_pairs_Å": {"Zn–Zn": 3.28}, "lowest_mixture_of_other_formulas": [{"formula": "Zn2Te3O8", "space_group": "C2/c", "share_of_atoms": 0.542, "formation_energy_eV_per_atom": -1.327, "structure_is_from": "the Materials Project"}, {"formula": "ZnCl2", "space_group": "P4_2/nmc", "share_of_atoms": 0.375, "formation_energy_eV_per_atom": -1.424, "structure_is_from": "the Materials Project"}, {"formula": "ZnO", "space_group": "P6_3mc", "share_of_atoms": 0.083, "formation_energy_eV_per_atom": -1.665, "structure_is_from": "the Materials Project"}], "energy_above_that_mixture_meV_per_atom": -18}, "measured": ["Measured at 123 K: a = 10.447 Å, b = 15.497 Å and c = 7.647 Å (Johnsson and Törnroos, Acta Crystallographica C, 2003; COD 2013243). The relaxed volume is 2.2% smaller. In the measured cell, the relaxed fractional coordinates put every atom within 0.04 Å of its measured place.", "Measured: volume 19.34 Å³/atom (123 K, diffraction)."], "structure": {"cell": {"a": 10.393, "b": 15.364, "c": 7.58}, "sites": [["Zn", "8e", 0.0057, 0.1112, 0.1603], ["Zn", "8e", 0.2385, 0.026, 0.3972], ["Te", "8e", 0.0266, 0.0993, 0.7051], ["Cl", "8e", 0.0873, 0.2124, 0.337], ["Cl", "8e", 0.2046, 0.6239, 0.4234], ["O", "8e", 0.0576, 0.0109, 0.309], ["O", "8e", 0.085, 0.0824, 0.9375], ["O", "8e", 0.1903, 0.058, 0.6422]], "relaxed_in": "r²SCAN+rVV10", "before_relaxation": {"source": "a measured one from the Crystallography Open Database", "space_group": "Pccn", "cell": {"a": 10.447, "b": 15.497, "c": 7.647}, "sites": [["Zn", "8e", 0.0053, 0.1112, 0.1586], ["Zn", "8e", 0.2372, 0.0271, 0.3969], ["Te", "8e", 0.0273, 0.0979, 0.7067], ["Cl", "8e", 0.0859, 0.2109, 0.3364], ["Cl", "8e", 0.2053, 0.6219, 0.4224], ["O", "8e", 0.0571, 0.0103, 0.3059], ["O", "8e", 0.0854, 0.083, 0.9366], ["O", "8e", 0.1895, 0.0579, 0.6419]]}}, "notes_on_the_results": {"notes": ["Through its 2 Cl and 2 O, Zn1 shares corners with 3 Zn (Zn–O/Cl–Zn 98 to 127°) and 2 Te. Through its 1 Cl and 4 O, Zn2 shares an edge with 1 Te, and corners with 5 Zn (Zn–O/Cl–Zn 98 to 135°) and 2 Te. Through its 3 O, Te shares an edge with 1 Zn, and corners with 4 Zn.", "The strongest bonds, judged by their lengths, form layers, and the shortest contact between those is Te–Cl at 3.12 Å.", "The formation energy is relative to hcp Zn, trigonal Te, Cl₂ molecules and O₂ molecules.", "The relaxed crystal is itself among the listed phases, one from the Materials Project, and the Materials Project or the COD lists a sample in its space group.", "No moments survive from a start with parallel spins.", "The band gap is indirect, from a point near k = (0.17, 0, 0) to the zone-boundary point k = (0.5, 0.5, 0). At their nearest, the two edges' k-points lie 0.29 Å⁻¹ apart. The least direct gap lies at Γ. Here k is in the reciprocal axes of the conventional cell."]}, "run_times": {"relaxation_and_ground_state": ["The learned potential PET-MAD, first guess at the structure, which DFT may not use (64 atoms): 14 s on 4 vCPUs (AMD EPYC).", "r²SCAN+rVV10 single point, 2 runs (64 atoms): 13 s (8 k-points) and 25 s (12 k-points, spin-polarised) on 16 vCPUs (AMD EPYC).", "r²SCAN+rVV10 relaxation, 2 runs (64 atoms): 34 s (36 k-points, 2 steps) and 42 s (12 k-points, 7 steps) on 16 vCPUs (AMD EPYC).", "r²SCAN+rVV10 single point with band energies, 2 runs (64 atoms, 12 k-points): 25 s (bands at 15 k-points) and 56 s (bands at 29 k-points) on 16 vCPUs (AMD EPYC).", "r²SCAN+rVV10+SOC single point with band energies (64 atoms, 8 k-points, bands at 12 k-points): 82 s on 16 vCPUs (AMD EPYC).", "Together these used 75 vCPU-minutes."]}}